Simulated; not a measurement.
{"formula": "KMnP", "space_group": "P4/nmm", "property": "altermagnetism and spin splitting", "method": {"name": "r²SCAN", "program": "dft", "known_error": "Its classing of a given order agreed with a second analysis for all 137 antiferromagnets in our tests, so it is as sure as the calculated order and structure."}, "notes": ["In the calculated order, spins are opposed in all of the Mn–Mn pairs at 2.98 Å and in none at 4.22 Å. The real crystal's pattern can be another.", "The remaining notes are on the crystal's structure and ground state.", "r²SCAN can choose the wrong magnetic order, or give one to a crystal that really has none."], "caution": "The crystal's structure or ground state is in some doubt; see the notes after the results.", "structure": {"origin_choice": 2, "cell": {"a": 4.215, "c": 7.688}, "sites": [["K", "2c", 0.25, 0.25, 0.3531], ["Mn", "2a", 0.75, 0.25, 0], ["P", "2c", 0.25, 0.25, 0.8256]], "relaxed_in": "r²SCAN", "starting_structure": "a measured one from the Crystallography Open Database"}, "values": {"is_altermagnet": false, "largest_spin_moment_within_a_sphere_μB": 3.91}, "measured": ["Measured: ordered moment 3.96 μB (powder, for Mn, 12 K, neutron diffraction)."], "ground_state": {"method": "r²SCAN", "program": "dft", "energy_above_hull_meV_per_atom": 0, "magnetic_order": "antiferromagnetic"}, "notes_on_the_results": {"notes": ["It isn't an altermagnet, since a translation takes one spin's atoms to the other's, which makes the two spins' bands the same at every k-point. None of the orders that were searched is one.", "The remaining notes are on the crystal's structure and ground state.", "Without a U, the gap in r²SCAN of a compound with moments on an open d shell can be several times too narrow."]}}